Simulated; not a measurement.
{"formula": "Ba3Sc2O5S", "space_group": "P4/mmm", "property": "effective masses", "method": {"name": "r²SCAN without spin–orbit coupling or phonons, as the bare bands' conductivity masses, averaged over each edge's carriers at 300 K", "program": "The DFT code and BoltzTraP2 26.3.1", "known_error": "In our tests against HSE06 with spin–orbit coupling, r²SCAN's mean masses were 8% off for the electrons of 12 semiconductors and 13% off for the holes of nine, which were mostly too light."}, "notes": ["A carrier's mass is the harmonic mean over directions.", "The distance to the next band is the least at one k-point, among the states within 0.1 eV of the edge.", "Values are capped at 50 mₑ. A heavier mass is only rough, and the interpolation's noise can make it far too light.", "The remaining notes are on the crystal's structure and ground state.", "The gap in r²SCAN is typically 20 to 30% too narrow, by our tests."], "values": {"electron_mass_mₑ": 0.65, "electron_masses_by_direction_mₑ": {"in the ab plane": 0.87, "along c": 0.43}, "electron_density_of_states_mass_mₑ": 0.67, "effective_density_of_conduction_states_at_300_K_per_cm3": 1.4e+19, "conduction_bottom_at": "M", "distance_to_the_next_conduction_band_eV": 1.46, "hole_mass_mₑ": 1.5, "hole_masses_by_direction_mₑ": {"in the ab plane": 1.0, "along c": "over 50"}, "hole_density_of_states_mass_mₑ": 3.9, "effective_density_of_valence_states_at_300_K_per_cm3": 1.9e+20, "valence_top_at": "Γ", "distance_to_the_next_valence_band_eV": 0.0}, "structure": {"cell": {"a": 4.145, "c": 11.433}, "sites": [["Ba", "1a", 0, 0, 0], ["Ba", "2g", 0, 0, 0.3479], ["Sc", "2h", 0.5, 0.5, 0.1733], ["O", "1c", 0.5, 0.5, 0], ["O", "4i", 0, 0.5, 0.1979], ["S", "1d", 0.5, 0.5, 0.5]], "relaxed_in": "r²SCAN", "starting_structure": "a calculated one, made by putting other elements into a structure from the Materials Project or the Crystallography Open Database and relaxing it with the learned potential PET-OMat"}, "ground_state": {"method": "r²SCAN", "program": "dft", "energy_above_hull_meV_per_atom": 0, "magnetic_order": "none"}, "notes_on_the_results": {"notes": ["Holes, whose edge lies at Γ: 1.04 mₑ in the ab plane and 58 along c, with a harmonic mean of 1.55. Their density-of-states mass, with all bands and valleys, is 3.90 mₑ. Two bands meet at the edge."]}, "run_times": {"this_property": ["r²SCAN single point with band energies, 2 runs (11 atoms, 50 k-points): 6 s (bands at 1 k-point) and 11 s (bands at 40 k-points) on 4 vCPUs (AMD EPYC).", "r²SCAN single point with band energies, 5 runs (11 atoms, 50 k-points): from 8 s (bands at 175 k-points) to 18 s (bands at 248 k-points) on 16 vCPUs, summing to 54 s.", "BoltzTraP2, band interpolation and Boltzmann transport (11 atoms, 4 bands, 566 irreducible k-points): 12 s on 4 vCPUs (Intel Xeon).", "Together these used 16 vCPU-minutes."]}}